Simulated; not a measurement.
{"formula": "NpRhIr2B2", "space_group": "Cmmm", "property": "orbital make-up of the electronic states", "method": {"name": "r²SCAN, with Löwdin's projections of the states", "program": "our DFT code", "known_error": "In our tests on 61 crystals, our DFT code and VASP agreed within 0.05 eV on a centre and 1 point on a share nine times in ten, but another choice of orbitals often changes a share by 10 to 60% of itself, and typically moves a centre by 0.1 eV, or by 0.3 for an early metal's d and 0.7 for a metal's p."}, "notes": ["Our DFT code projects the states on free atoms' orbitals, made orthogonal by Löwdin's method, and our own script averages over energy, so counts and shares are approximate.", "A shell's centre is the mean energy of the middle 80% of its filled states, over all its element's atoms, and its marks are the means around their 10% and 90% points. Its count includes its share of the bonds, so a formally empty shell has one too.", "Energies are from the Fermi level, and states are counted down to −12 eV, or −17 for Np 6d and B 2p. A shell may have gaps between its marks, so its centre is a mean and needn't be a level. Weight in a distant band can pull a mark far out, and the centre too.", "In reality the 5f states of Np are much changed by spin–orbit coupling and by correlation, which are left out, so their figures are only a rough guide.", "Densities of states are of both spins, and are converged to about 5%, except beside narrow peaks and in dips. Those at the Fermi level are averaged over about 0.1 eV, so beside a steep edge they take in its tail.", "The rest of the states lies in shells that aren't named, such as most elements' outer s, or in no orbital, as between the atoms. Most metals' empty p shells aren't projected on, so their neighbours' counts and shares take in part of that weight.", "The d shell of Np is wide enough to take in part of the neighbours' states, so its weight in the filled states and at the Fermi level can be too high.", "These states are calculated without spin–orbit coupling, which would split Ir 5d.", "The remaining notes are on the crystal's structure and ground state.", "A partly filled 5f shell has several states in r²SCAN, and a calculation can end in one that is up to 0.1 eV per atom above the lowest, with another gap and another ranking of the magnetic orders. In our tests, r²SCAN's volumes for metals with moments on uranium, plutonium or americium ran from 6% too small to 15% too large.", "The ground state's moments on neptunium are the spins alone, without the orbital moments that spin–orbit coupling brings. The real moments on neptunium, and their order, may be quite different, and in many such metals they vanish.", "DFT can miss strong correlation in the 5f bands of neptunium, so the real states at the Fermi level may be quite different.", "r²SCAN can give a metal moments that are too large, or that the real one lacks, and can choose the wrong order."], "caution": "The crystal's structure or ground state is in some doubt; see the notes after the results.", "structure": {"cell": {"a": 5.518, "b": 9.505, "c": 3.075}, "sites": [["Np", "2a", 0, 0, 0], ["Rh", "2c", 0.5, 0, 0.5], ["Ir", "4f", 0.25, 0.25, 0.5], ["B", "4i", 0, 0.3337, 0]], "relaxed_in": "r²SCAN", "starting_structure": "a guess, made by putting other elements into another crystal's structure, and relaxing or resizing it with learned potentials"}, "values": {"filled_shells": {"Np 6d": {"electrons_per_atom": 2.4, "centre_eV": -3.41, "lower_mark_eV": -7.8, "upper_mark_eV": -0.7}, "Np 5f": {"electrons_per_atom": 4.1, "centre_eV": -1.01, "lower_mark_eV": -2.6, "upper_mark_eV": -0.4}, "Rh 4d": {"electrons_per_atom": 8.1, "centre_eV": -3.41, "lower_mark_eV": -6.4, "upper_mark_eV": -1.4}, "Ir 5d": {"electrons_per_atom": 7.8, "centre_eV": -3.89, "lower_mark_eV": -7.0, "upper_mark_eV": -1.5}, "B 2p": {"electrons_per_atom": 2.4, "centre_eV": -4.9, "lower_mark_eV": -7.6, "upper_mark_eV": -1.5}}, "states_at_the_fermi_level_per_eV_per_atom": 0.41, "mean_states_per_eV_per_atom_in_ranges_from_the_fermi_level": {"−1.5 to 0 eV": 0.74, "−0.3 to 0 eV": 0.49, "0 to 0.3 eV": 0.38, "0 to 1.5 eV": 0.64}, "shares_at_the_fermi_level_percent": {"Ir 5d": 36, "Np 5f": 20, "Rh 4d": 14, "B 2p": 13, "Np 6d": 8, "the rest": 9}, "states_at_the_fermi_level_per_eV_per_atom_of_its_element": {"Np 6d": 0.2, "Np 5f": 0.5, "Rh 4d": 0.35, "Ir 5d": 0.44, "B 2p": 0.16}}, "ground_state": {"method": "r²SCAN", "program": "our DFT code", "energy_above_hull_meV_per_atom": 0, "magnetic_order": "ferromagnetic", "kind_of_order_is_decided_in_this_method": false}, "notes_on_the_results": {"notes": ["Within 1.5 eV of the Fermi level the density of states, per eV and atom and averaged over about 0.1 eV, is highest (1.43) at −0.80 eV. It stays above half of that from −1.03 to −0.63 eV. Within 1.5 eV of the Fermi level it is lowest (0.38) at +0.10 eV.", "The remaining notes are on the crystal's structure and ground state.", "The magnetic order is undecided, since the lowest states are too close to rank with confidence."]}, "run_times": {"this_property": ["Our DFT code, r²SCAN single point with density of states, 2 runs (6 atoms, 4,116-point k-mesh for the density of states, spin-polarised): 24 s (768 k-points) and 37 s (2,057 k-points) on 16 vCPUs (AMD EPYC)."]}}